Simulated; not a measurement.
{"formula": "C8H12Br2O4", "space_group": "P2_1/c", "property": "point defect", "of": {"defect": "F on O's site", "site": ["O", "4e", 0.4451, 0.1373, 0.2637]}, "method": {"name": "r²SCAN+rVV10 supercell at one k-point, searched from several starting structures in PBEsol, relaxed in VASP, given its energies by single points in our DFT code, corrected for its size, and set against HSE06's band edges", "program": "VASP 6.6.1 for the supercells' structures, with our DFT code for their energies, our DFT code for the band edges and the permittivity, and pydefect 0.10.1 for the correction", "known_error": "Twenty donors' levels were 0.15 eV from measured ones on average, but the seven deeper than 0.1 eV were 0.4 off and the worst 1.4; formation energies were 0.5 eV off for Schottky and Frenkel pairs, nearly all in halides, and a like calculation of neutral oxygen vacancies was 0.8 eV off. All those tests but the oxygen vacancies' had VASP's energies for the supercells, and not our DFT code's. The cells weren't relaxed again in our DFT code, which would usually change the energies only slightly. A capture's relaxation and emission peak are more sensitive to that."}, "notes": ["Charges from +1 to −1 were calculated, in a supercell of 104 atoms whose images lie 8.7 Å apart. There, at one mean-value k-point, away from Γ, VASP relaxed twelve defect structures with PBEsol, and then, with r²SCAN+rVV10, the best at each charge that the defect held. A relaxation stops, often at its first step in the second functional, once it is predicted to gain under 4 meV more in the first or 8 meV in the second, and that gain is counted. One that runs out of steps may have up to 50 meV left. The size correction (after Kumagai and Oba) uses a static permittivity of 2.8 to 3.4 by axis. Of two sites it is on the one that is lowest at a charge of +1, by 0.91 eV in PBEsol. Its other charges were started only there, and on another site its levels may differ.", "The remaining notes are on the crystal's structure and ground state.", "In a crystal of molecules, the gap in r²SCAN+rVV10 was typically 35 to 45% narrower than by G₀W₀ in our tests."], "caution": "Some of these results are doubtful; see the notes after them.", "structure": {"cell": {"a": 4.365, "b": 11.834, "c": 10.459, "beta": 90.84}, "sites": [["C", "4e", 0.0575, 0.0017, 0.3161], ["C", "4e", 0.0706, 0.0411, 0.4532], ["C", "4e", 0.2302, 0.0796, 0.2286], ["C", "4e", 0.2939, 0.1398, 0.0171], ["H", "4e", 0.0561, 0.6211, 0.0456], ["H", "4e", 0.1754, 0.0119, 0.7186], ["H", "4e", 0.1817, 0.124, 0.9256], ["H", "4e", 0.3072, 0.0609, 0.4805], ["H", "4e", 0.2836, 0.2291, 0.0417], ["H", "4e", 0.5322, 0.1122, 0.0167], ["O", "4e", 0.1243, 0.0745, 0.1089], ["O", "4e", 0.4451, 0.1373, 0.2637], ["Br", "4e", 0.2585, 0.6476, 0.7928]], "relaxed_in": "r²SCAN+rVV10", "starting_structure": "a measured one from the Crystallography Open Database"}, "values": {"host_band_gap_eV": 5.69, "stable_charges": [1, 0, -1], "transition_levels": [{"charges": "+1/0", "above_valence_band_eV": 2.36, "below_conduction_band_eV": 3.33}, {"charges": "0/-1", "above_valence_band_eV": 3.69, "below_conduction_band_eV": 1.99}], "formation_energy_with_fermi_level_at_valence_band_top_eV": {"+1": -0.76, "0": 1.6, "-1": 5.29}, "formation_energy_with_fermi_level_in_mid_gap_eV": 1.6, "growth_for_these_energies": {"chemical_potentials_from_elements_at_0_K_eV": {"F": -3.19, "O": -2.67}, "in_equilibrium_with": ["the phases into which the crystal would decompose, in its place", "elemental C", "solid CH₄ from the Materials Project", "solid (H₃O)Br from the Materials Project", "solid (H₃O)Br·2H₂O from the Materials Project", "solid (H₃O)F from the Materials Project"]}, "unpaired_electrons": {"+1": 0, "0": 1, "-1": 0}, "capture_of_a_carrier": {"charge_before": 1, "captures": "electron", "zero_phonon_line_eV": 3.33, "relaxation_energy_eV": 0.97, "mean_phonon_energy_meV": 111, "huang_rhys_factor": null, "classical_barrier_to_nonradiative_capture_eV": 1.44, "emission_peak_if_radiative_eV": 2.36, "emission_width_at_300_K_eV": 0.78}}, "ground_state": {"method": "r²SCAN+rVV10", "program": "our DFT code", "energy_above_hull_meV_per_atom": 206, "magnetic_order": "none"}, "notes_on_the_results": {"notes": ["Aligned by the mean electrostatic potential, HSE06's valence-band top lies 0.69 eV below r²SCAN+rVV10's, and its conduction-band bottom 0.52 eV above r²SCAN+rVV10's, whose gap is 4.48 eV with the supercell's settings. Unless it is said below, a deep level stays put while those edges move, so its depth changes by that edge's shift.", "The formation energies and levels are from single points in our DFT code with r²SCAN+rVV10, at the same k-point, on the structures that VASP relaxed: the perfect cell's and the defect's at charges of +1, 0 and −1. The elements' energies are our DFT code's too, as the chemical potentials are. The structures, the spins, the orbitals that decide which states count and the relaxation that follows a capture are VASP's. So are r²SCAN's own gap and band edges above, and the energy by which the perfect crystal traps a carrier, which therefore compares only roughly with the energies here.", "At a charge of +1, it has 1 C at 1.31 Å, where O had 1 C at 1.21 Å. At a charge of 0, with one unpaired electron and 68% of the atoms' spin on one Br and one C, it has 1 C at 1.35 Å, where O had 1 C at 1.21 Å. At a charge of −1, it has 1 C at 1.38 Å, where O had 1 C at 1.21 Å, and one C atom has moved 1.1 Å off its site.", "By these energies the crystal can't form from Br₂, H₂ and O₂ at 1000 K and 1 bar (−1.08 eV for Br, −0.71 eV for H and −1.10 eV for O), so, of the growths that its competing phases allow, the one that needs the least of those gases is taken, whether or not it is the best. These energies put the crystal 206 meV per atom above its competing phases of other formulas, so it is taken as level with them, which narrows the chemical potentials' range or fixes them.", "At a charge of +1 the defect can capture an electron from the conduction-band bottom, which frees 3.33 eV. The atoms then move, by 5.9 amu^½ Å in mass-weighted distance, and give 0.97 eV to phonons, so the emission peaks at 2.36 eV. Of that relaxation, 0.11 eV is the correction for the cell's size, mostly for the ions' polarisation beyond it. The motion and its forces are only those within the cell. By the forces that set off that motion, the phonons' mean energy is 111 meV, and so the Huang–Rhys factor is 8.7. That makes the band 0.77 eV wide at half its height in the cold, and 0.78 eV at 300 K. The two states' parabolas cross 1.4 eV up, which is the classical barrier to capture without light. Any error in HSE06's gap passes into these energies. Stiff modes rule the phonons' mean energy, and far softer ones the atoms' motion, so that Huang–Rhys factor can't be trusted. The electron is taken from its band's edge, though by this method it first traps itself in this crystal, by 1.36 eV, which would lower the zero-phonon line by as much. In our tests in GaN, this method's emission peaks were 0.15 to 0.9 eV too low.", "At a charge of −1 at least one starting structure didn't settle, or rearranged the whole cell, and is left out.", "With the Fermi level less than 0.76 eV above the valence-band top, or less than 0.39 eV below the conduction-band bottom, its energy is below zero, so it would form until it had pushed the Fermi level back. No growth is in equilibrium with so unstable a crystal. Its own atoms' chemical potentials are on average 0.21 eV higher than those that are used, and one element's may be many times that, which would shift the formation energies, but not the levels.", "Only the nearest neighbours are listed, so longer bonds may be left out. HSE06 often makes so wide a gap too narrow, by a few tenths of an eV or, in the widest, by over 2 eV, so levels may lie further from one edge or both than is given, and one just inside the true gap may be missed. The edges' error also passes into the formation energies of charged states, and of those with a shallow or localised carrier.", "The remaining notes are on the crystal's structure and ground state.", "Its volume ends 7% smaller than in the measured structure from which it began. The calculation leaves out thermal and zero-point expansion."]}, "run_times": {"this_property": ["Our DFT code, r²SCAN single point, 2 runs (52 atoms): 7 s (20 k-points) and 10 s (84 k-points) on 16 vCPUs (AMD EPYC).", "Our DFT code, r²SCAN single point with band energies, 4 runs (52 atoms): from 6 s (20 k-points, bands at 10 k-points) to 22 s (20 k-points, bands at 58 k-points) on 16 vCPUs (AMD EPYC), summing to 52 s.", "Our DFT code, HSE06 single point with band energies (52 atoms, 12 k-points, bands at 2 k-points): 2.1 min on 16 vCPUs (AMD EPYC).", "Our DFT code, r²SCAN DFPT Γ-point phonons, permittivity and Born charges with their ground state (52 atoms, 20 k-points): 21 min on 16 vCPUs (Intel Xeon).", "pydefect, finite-size charge corrections, 13 runs: 2 to 4 s each on 4 vCPUs, summing to 30 s.", "Our DFT code, r²SCAN+rVV10 single point, 4 runs (104 atoms, 1 k-point): from 16 s to 34 s (charged cell) on 4 vCPUs (Intel Xeon), summing to 93 s.", "Our DFT code, r²SCAN+rVV10 single point with band energies (52 atoms, 48 k-points, bands at 4 k-points): 52 s on 4 vCPUs (Intel Xeon).", "Its runs, timed or not, include those on the perfect crystal, and any on an element, but not those behind its hull of competing phases."]}}